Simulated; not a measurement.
{"formula": "Ni2MnAl", "space_group": "Fm-3m", "property": "surface energy and work function", "of": {"face": "(1 0 0)", "terminations": ["MnAl, with 2 Ni at 1.44 Å beneath it as cut", "2 Ni, with MnAl at 1.44 Å beneath it as cut"]}, "method": {"name": "r²SCAN on a slab", "program": "dft", "known_error": "In our r²SCAN tests on four faces of Fe and Ni, work functions were 0.25 to 1.0 eV too low, and Fe's mean surface energy matched measurement; other magnets' are untested."}, "notes": ["The slab was started in the crystal's magnetic order, and no other was tried at the face.", "The surface stress is rough: in our test on one face of a metal, it went from 0.8 to 1.9 N/m with the mesh and the thickness.", "The moments are sizes, for each element's outermost atoms, however deep those lie. Each is within a sphere whose radius is about 0.4 of its atom's shortest bond, so a change in that bond at the face changes the value by that alone.", "The cut breaks 24.1 Ni–Al (2.50 Å), 24.1 Ni–Mn (2.50 Å), 12.0 Mn–Al (2.88 Å) and 12.0 Ni–Ni (2.88 Å) bonds per nm², for the two new faces together.", "The slab's two sides differ, so its energy and stress are their means, and any pair of numbers is in the order of the terminations.", "The slab is bare and stoichiometric. A learned potential (PET-OMat) chose its cut and starting positions, from which r²SCAN relaxed it, with its middle held. A reconstruction may have been missed, and no other thickness was tried.", "The remaining notes are on the crystal's structure and ground state.", "r²SCAN can give a metal moments that are too large, or that the real one lacks, and can choose the wrong order."], "values": {"mean_surface_energy_J_per_m2": 2.36, "work_function_eV": [4.17, 4.29], "mean_tensile_surface_stress_averaged_over_directions_N_per_m": 2.9, "outer_atoms_move_out_from_slab_middle_A": [{"Mn": 0.1, "Al": -0.04}, {"Ni": -0.1}], "moment_within_spheres_of_topmost_atoms_μB": [{"Mn": 4.03, "Ni": 0.52}, {"Mn": 3.52, "Ni": 0.74}], "their_moment_within_spheres_in_the_crystal_μB": [{"Mn": 3.63, "Ni": 0.61}, {"Mn": 3.63, "Ni": 0.61}]}, "structure": {"cell": {"a": 5.766}, "sites": [["Ni", "8c", 0.25, 0.25, 0.25], ["Mn", "4a", 0, 0, 0], ["Al", "4b", 0.5, 0.5, 0.5]], "relaxed_in": "r²SCAN", "starting_structure": "a calculated one from the Materials Project", "slab": {"atoms": 16, "thickness_A": 11.5, "surface_cell": {"a": 4.08, "b": 4.08, "gamma": 90.0}}}, "ground_state": {"method": "r²SCAN", "program": "dft", "energy_above_hull_meV_per_atom": 0, "magnetic_order": "ferromagnetic"}, "run_times": {"this_property": ["The learned potential PET-OMat, first guess at the structure, which DFT may not use (4 atoms): 10 s on 4 vCPUs (AMD EPYC).", "The learned potential PET-OMat, screening and relaxations of candidate slabs, 3 runs (at most 96 atoms): from 20 s (1 face) to 52 s (7 faces) on 16 vCPUs (Intel Xeon), summing to 94 s.", "r²SCAN relaxation in a fixed cell, 5 runs (spin-polarised, cell with vacuum): from 17 s (16 atoms, 81 k-points, 4 steps) to 2.1 min (32 atoms, 54 k-points, 5 steps) on 16 vCPUs (AMD EPYC), summing to 4.3 min.", "r²SCAN single point, 6 runs (spin-polarised): from 24 s (16 atoms, 196 k-points, cell with vacuum) to 3.2 min (32 atoms, 112 k-points, cell with vacuum) on 16 vCPUs (AMD EPYC), summing to 7.7 min.", "r²SCAN single point, 3 runs (4 atoms, spin-polarised): from 54 s (3,920 k-points) to 1.8 min (4,480 k-points) on 4 vCPUs (AMD EPYC), summing to 3.7 min.", "Together these used 3.9 vCPU-hours.", "These runs were for 5 cuts of its faces together."]}}